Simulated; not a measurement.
{"formula": "Ba2CrUS6", "space_group": "C2/m", "property": "magnetic ordering temperature, exchange couplings and magnons", "method": {"name": "r²SCAN fit to collinear orders' energies, with a classical Monte Carlo", "program": "The DFT code and UppASD 6.0.2", "known_error": "On insulators in our tests, it came within a quarter of the measured ordering temperature for 8 of 17, and was mostly too high."}, "notes": ["The couplings are from the energies of collinear orders, with the relaxed crystal held. 20 runs were made, in cells of up to 20 atoms. The k-meshes have 24 to 48 points.", "The Curie–Weiss temperature is much rougher than an ordering temperature, and can have the wrong sign where couplings compete.", "For Cr, Mn, Fe and Ni, r²SCAN's couplings are about 1.2 to 2.2 times too strong (judging by Alaei et al., arXiv:2504.15764). Classical spins order too low, which partly hides that in the temperature.", "The remaining notes are on the crystal's structure and ground state.", "A partly filled 5f shell has several states in r²SCAN, and a calculation can end in one that is up to 0.1 eV per atom above the lowest, with another gap and another ranking of the magnetic orders.", "The ground state's moments on uranium are the spins alone, without the orbital moments that spin–orbit coupling brings. The real moments on uranium, and their order, may be quite different, or they may vanish.", "r²SCAN puts the filled 5f levels of uranium too high and the empty ones too low, so the real gap may be much wider than r²SCAN's.", "r²SCAN can choose the wrong magnetic order, or give one to a crystal that really has none."], "caution": "Some of these results are doubtful; see the notes after them.", "values": {"neel_temperature_K": null}, "structure": {"cell": {"a": 12.103, "b": 6.956, "c": 7.084, "beta": 125.58}, "sites": [["Ba", "4i", 0.2522, 0, 0.7552], ["Cr", "2a", 0, 0, 0], ["U", "2d", 0, 0.5, 0.5], ["S", "4i", 0.2406, 0, 0.2958], ["S", "8j", 0.0289, 0.2412, 0.7881]], "relaxed_in": "r²SCAN", "starting_structure": "a calculated one from the Alexandria database"}, "ground_state": {"method": "r²SCAN", "program": "dft", "energy_above_hull_meV_per_atom": 0, "magnetic_order": "antiferromagnetic"}, "notes_on_the_results": {"notes": ["Because of the f moments of U, none of the figures below is given as a value.", "They are fitted to E = −Σ J e·e over pairs of unit vectors, so a positive J favours parallel spins. There are 11 couplings, out to 8.5 Å, which take in those of longer bonds. Of the couplings, 1 is too small to tell from none, and taken as none. The fit misses the energies by 0.06 meV per spin, where those energies span 15 meV per spin. The spins are Cr 3.0 and U 1.0 μB, by the orders' net moments. Spin–orbit coupling is left out, and the functional describes the f moments of U badly, so what follows may be far from the truth.", "The chief couplings in meV, each with the first atom's number of such neighbours and how their spins lie: Cr–U −0.64 (2 at 4.92 Å, parallel), −1.51 (4 at 4.96 Å, opposed); Cr–Cr −1.81 (2 at 6.96 Å, parallel), −1.98 (4 at 6.98 Å, opposed), −1.90 (4 at 7.00 Å, opposed), −2.87 (2 at 7.08 Å, parallel); U–U +0.85 (2 at 6.96 Å, parallel), −0.20 (4 at 6.98 Å, opposed), −0.20 (4 at 7.00 Å, opposed), −1.22 (2 at 7.08 Å, parallel).", "All of one atom's couplings add up to: Cr +10.9, U +5.62 meV. In such a sum each counts as positive where it favours this order. In the model, parallel spins lie 15 meV per spin above this order, with the structure held.", "Cooled in UppASD, the model ends in a spiral or canted state, 0.05 meV per spin below this order. That gain is only 1.1% of the cooled state's energy. In that state the Cr–U pairs at 4.96 Å that are opposed in this order have a mean cosine of −0.90, and the Cr–Cr pairs at 7.08 Å that are parallel in this order have a mean cosine of +0.62. That is so near to this order that it counts as the same.", "In a classical Monte Carlo (UppASD) it orders at 18 K, against 37 K in mean field. Couplings that oppose this order cancel 46% of those that favour it. The Monte Carlo's figure is sensitive to errors in that share. The Curie–Weiss temperature is −105 K for these classical spins.", "Since this order isn't stable in the model, it has no magnons.", "The fit has strong couplings of opposite signs at about 7.0 Å. They may stand in for a longer bond that it lacks, in which case its ordering temperature and magnons may be far off.", "With the same couplings, quantum spins that all had one S would have mean-field and Curie–Weiss temperatures (S + 1)/S times as large as these classical ones. But the model's moments differ in size, and if the real spins do too, no such factor holds."]}, "run_times": {"this_property": ["r²SCAN single point, 15 runs (spin-polarised): from 18 s (10 atoms, 48 k-points) to 71 s (20 atoms, 24 k-points) on 4 vCPUs (Intel Xeon), summing to 11 min.", "r²SCAN single point, 5 runs (20 atoms, 24 k-points, spin-polarised): 9 to 18 s each on 16 vCPUs, summing to 70 s.", "UppASD, classical Heisenberg Monte Carlo temperature scan with the model's ground state (4 spins and 36 couplings per cell, supercells of some thousands of spins): 30 s on 16 vCPUs (AMD EPYC).", "Together these used 71 vCPU-minutes."]}}